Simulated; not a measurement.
{"material": "amorphous SiO₂/largely crystalline HfO₂ with an oxide layer of 50% B and 50% Sc", "family": "dipole layers between amorphous silica and largely crystalline hafnia", "design": {"dopant": "B", "codopant": "Sc", "share": 50}, "added_cations_1e14_per_cm2": {"B": 3.63, "Sc": 3.63}, "method": "Learned potentials made this structure. NEP89 quenched the two films, and PET-MAD relaxed them, and then, with every mass set to 25 u, melted the middle of the stack at 5000 K, held it at 3200 K for 4.5 ps, cooled it to 1400 K in 9 ps and then to 100 K, and relaxed it. r²SCAN at 500 eV (PAW, Γ point, dipole correction) then relaxed it for up to 12 steps, towards 0.12 eV/Å. Atoms tagged 0 stayed where the potentials put them, and those tagged 2 moved as one body. The undoped stacks' and crystalline oxides' values were calculated beforehand in the DFT code, with the same PAW files. A threshold shift is the vacuum step of a blank, which is the same stack with a layer of HfO₂, less this stack's.", "check_against_measurements": "This method missed its check: for six elements, differences between mean shifts were 0.32 V off, where 0.25 was allowed and predicting no change gives 0.44. That supports a large change's direction, and not its size. The other quantities are unchecked. No measured shift was compared for B. Measured with Sc alone, in other stacks: −0.05 V for a whole film of its oxide, with fixed charge taken out (Adachi et al., ECS Transactions 11(4), 157, 2007).", "limits": "There is no silicon channel, gate metal or fixed charge, and the layer was put at the interface by hand. The potentials have no explicit long-range electrostatics. PET-MAD's energies favour large dipoles more than r²SCAN's do, so it probably exaggerates differences between layers. The slab's free faces can set its gap. The melt's height is fixed by an assumed volume for each oxide, which the added thickness mostly repeats.", "note": "This is one small glass. Its step scatters from glass to glass by 0.6 to 1.2 V, depending on the layer, so only the mean of many is a prediction. A state's shares are as the DFT code divides it among the atoms, and another division would give other shares.", "zero_of_the_shifts": "The blank only adds HfO₂ to HfO₂, which should shift nothing, yet its vacuum step lies 0.26 ± 0.05 V from that of the stack with no layer, for an unknown cause. So the zero of these shifts is unsure by about that much, and those from the blank were mostly more negative than the measured ones. This layer's mean shift is negative from the blank and positive from the stack with no layer, so the calculation doesn't show which way it moves a threshold.", "threshold_shift_of_all_cells_V": {"mean": -0.208, "standard_error": 0.075, "cells": 126, "mean_from_the_stack_with_no_layer": 0.061}, "r2SCAN": {"vacuum_step_hafnia_less_silica_eV": -1.739, "slab_gap_eV": 3.884, "highest_filled_state_shares": {"Si": 0.02, "O": 0.95, "Hf": 0.02, "Sc": 0.01, "B": 0.0}, "lowest_empty_state_shares": {"Si": 0.01, "O": 0.22, "Hf": 0.11, "Sc": 0.66, "B": 0.0}, "threshold_shift_V": 0.045, "largest_force_left_eV_per_angstrom": 0.099, "dopants": {"B": {"effective_coordination_number": 2.98, "oxygen_bond_angstrom": 1.377, "share_of_its_oxygens_on_Si": 0.25, "share_of_its_oxygens_on_Hf": 0.67}, "Sc": {"effective_coordination_number": 4.8, "oxygen_bond_angstrom": 2.093, "share_of_its_oxygens_on_Si": 0.47, "share_of_its_oxygens_on_Hf": 0.68}}, "Si_O_Si_bridges": 38, "oxygens_on_one_Si": 20, "O_O_bonds": 0}, "structure_from_the_learned_potentials": {"cell_angstrom": [10.5, 10.5, 29.0], "elements": "Si O O O O O Si O O O O O Si Si O Si O O O Si O O O Si O Si Si Si O O Si Si O Si Si Si O O O Si Si O Si O O Si O O O O O Si O Si O O O O Si O Si O Si O O O O O O O O O O O O O O O Hf Hf O O O O O Hf Hf Hf Hf O O O O O O O Hf O Hf Hf O Hf O Hf Hf O O O O O Hf O O O O O O Hf O O O Hf O O Hf Hf O Hf O O Hf O Hf Hf O Hf O O O O O O Hf Hf Sc O O O O O Sc O O B O O B O O B Sc O B Sc", "tags": "11011111001111111000010010000111011000100000100000101010101000101110011111122212122121211121221121222221222111211212211212111112221221221112221111111111111111111111", "positions_angstrom": [[10.057, 1.228, 11.73], [1.289, 1.322, 16.869], [5.498, 1.942, 7.837], [5.58, 7.912, 11.921], [8.52, 0.731, 11.916], [3.687, 7.669, 10.018], [2.514, 6.775, 9.446], [9.649, 7.129, 15.522], [8.62, 5.064, 6.738], [3.021, 6.167, 8.044], [3.796, 2.199, 14.607], [9.581, 4.752, 11.224], [4.911, 8.527, 10.623], [10.303, 4.243, 12.578], [1.369, 4.698, 12.741], [6.814, 5.132, 17.794], [7.034, 5.512, 11.589], [2.45, 4.68, 5.835], [6.457, 4.384, 8.066], [3.416, 8.642, 6.299], [3.221, 0.674, 7.477], [8.308, 5.775, 9.217], [1.993, 8.897, 7.095], [6.089, 3.212, 7.015], [10.398, 10.039, 15.315], [8.752, 9.887, 7.36], [2.376, 6.126, 6.529], [6.188, 8.374, 7.85], [5.011, 3.895, 6.012], [3.668, 1.711, 9.928], [2.304, 5.882, 12.118], [4.123, 1.01, 11.303], [9.232, 0.253, 6.06], [8.426, 5.855, 10.817], [1.224, 0.553, 15.48], [0.744, 7.982, 7.621], [3.233, 3.182, 7.83], [9.786, 8.64, 7.532], [1.124, 7.691, 9.205], [7.53, 5.58, 7.854], [8.826, 3.444, 6.639], [0.48, 1.343, 7.678], [0.002, 1.269, 6.118], [3.533, 9.895, 5.268], [2.028, 5.7, 10.514], [3.462, 3.5, 6.231], [7.404, 2.807, 6.168], [4.726, 8.61, 7.232], [8.807, 0.345, 8.679], [3.287, 2.171, 5.324], [7.062, 8.757, 15.972], [3.953, 1.818, 8.379], [10.209, 2.613, 12.648], [2.821, 0.724, 5.871], [3.067, 1.379, 12.453], [9.991, 2.781, 5.711], [9.575, 5.156, 13.761], [9.069, 2.975, 8.181], [9.06, 6.696, 13.991], [6.768, 6.92, 7.432], [9.789, 1.638, 8.738], [0.836, 6.633, 6.691], [9.528, 6.298, 16.917], [7.237, 9.408, 7.186], [4.207, 9.929, 11.018], [10.327, 1.808, 10.226], [2.335, 9.84, 15.49], [3.229, 7.18, 5.618], [1.272, 0.677, 5.357], [9.032, 7.339, 11.046], [6.846, 3.797, 18.7], [6.04, 8.645, 9.441], [4.131, 5.284, 19.99], [0.974, 1.703, 19.644], [9.146, 5.342, 19.988], [10.202, 5.296, 23.682], [2.145, 5.302, 23.722], [7.713, 3.554, 21.914], [7.793, 1.915, 18.063], [0.997, 0.046, 23.302], [8.181, 5.4, 16.947], [10.24, 3.545, 21.725], [2.146, 8.795, 23.722], [9.912, 7.942, 13.358], [4.947, 5.308, 23.664], [10.277, 0.023, 19.609], [3.578, 8.8, 22.187], [2.557, 1.874, 18.334], [5.766, 6.236, 12.956], [3.66, 8.763, 20.078], [4.948, 1.807, 23.665], [8.871, 0.036, 18.143], [10.239, 7.048, 21.726], [4.988, 7.052, 21.705], [4.094, 2.968, 17.774], [1.51, 3.839, 18.361], [8.83, 5.303, 22.21], [2.231, 7.439, 15.808], [8.83, 1.803, 22.209], [0.998, 7.048, 23.304], [7.715, 7.055, 21.914], [6.238, 0.056, 23.297], [4.947, 8.805, 23.661], [6.866, 0.723, 12.883], [0.999, 3.547, 23.304], [2.459, 0.048, 21.904], [4.987, 3.551, 21.709], [6.24, 8.734, 19.556], [0.415, 5.584, 17.261], [4.862, 5.096, 14.616], [6.24, 3.554, 23.297], [1.033, 9.401, 18.479], [9.072, 8.907, 20.185], [7.387, 5.305, 23.726], [6.543, 2.628, 16.397], [2.462, 3.551, 21.907], [10.202, 8.804, 23.681], [8.788, 9.498, 16.464], [8.969, 1.816, 20.04], [2.149, 1.797, 23.722], [7.139, 2.158, 14.16], [6.24, 7.055, 23.294], [6.68, 6.351, 18.903], [3.975, 7.524, 17.723], [4.814, 7.156, 19.558], [8.361, 7.166, 19.652], [3.704, 0.056, 17.986], [3.579, 1.8, 22.19], [7.39, 1.807, 23.732], [7.711, 0.057, 21.915], [4.025, 6.388, 15.923], [7.387, 8.806, 23.728], [3.578, 5.302, 22.189], [5.044, 10.359, 19.621], [2.459, 7.05, 21.902], [8.829, 8.806, 22.208], [5.14, 7.784, 14.882], [1.733, 7.402, 12.556], [3.746, 1.743, 20.075], [4.986, 0.053, 21.708], [10.207, 1.797, 23.678], [10.238, 0.044, 21.723], [2.595, 8.99, 17.371], [10.248, 3.44, 19.515], [0.093, 8.372, 11.475], [5.421, 5.265, 17.03], [8.003, 0.912, 16.058], [6.251, 9.728, 13.991], [0.378, 10.324, 11.892], [9.188, 7.62, 17.855], [4.658, 3.451, 15.848], [9.336, 3.118, 17.856], [5.598, 1.51, 11.675], [1.573, 4.766, 17.324], [6.24, 1.363, 19.2], [3.854, 5.794, 12.394], [7.226, 1.896, 15.467], [2.639, 4.889, 16.5], [1.554, 1.46, 14.207], [2.86, 1.718, 13.77], [1.203, 8.307, 14.401], [7.486, 6.785, 13.957], [6.148, 8.733, 14.923], [5.004, 3.383, 19.571]]}, "structure_after_r2SCAN": {"cell_angstrom": [10.5, 10.5, 29.0], "elements": "Si O O O O O Si O O O O O Si Si O Si O O O Si O O O Si O Si Si Si O O Si Si O Si Si Si O O O Si Si O Si O O Si O O O O O Si O Si O O O O Si O Si O Si O O O O O O O O O O O O O O O Hf Hf O O O O O Hf Hf Hf Hf O O O O O O O Hf O Hf Hf O Hf O Hf Hf O O O O O Hf O O O O O O Hf O O O Hf O O Hf Hf O Hf O O Hf O Hf Hf O Hf O O O O O O Hf Hf Sc O O O O O Sc O O B O O B O O B Sc O B Sc", "tags": "11011111001111111000010010000111011000100000100000101010101000101110011111122212122121211121221121222221222111211212211212111112221221221112221111111111111111111111", "positions_angstrom": [[10.234, 1.108, 11.704], [1.866, 1.028, 17.0], [5.498, 1.942, 7.837], [5.694, 7.734, 11.906], [8.716, 0.57, 11.954], [3.705, 7.74, 10.04], [2.571, 6.796, 9.451], [10.069, 6.816, 15.553], [8.62, 5.064, 6.738], [3.021, 6.167, 8.044], [4.123, 1.994, 14.71], [9.751, 4.545, 11.135], [5.008, 8.467, 10.669], [10.522, 4.09, 12.49], [1.595, 4.509, 12.657], [7.32, 4.836, 17.867], [7.252, 5.344, 11.649], [2.45, 4.68, 5.835], [6.457, 4.384, 8.066], [3.416, 8.642, 6.299], [3.221, 0.674, 7.477], [8.322, 5.782, 9.232], [1.993, 8.897, 7.095], [6.089, 3.212, 7.015], [10.88, 9.745, 15.504], [8.752, 9.887, 7.36], [2.376, 6.126, 6.529], [6.188, 8.374, 7.85], [5.011, 3.895, 6.012], [3.825, 1.627, 9.948], [2.543, 5.732, 12.141], [4.341, 0.998, 11.348], [9.232, 0.253, 6.06], [8.612, 5.7, 10.817], [1.703, 0.274, 15.612], [0.744, 7.982, 7.621], [3.233, 3.182, 7.83], [9.786, 8.64, 7.532], [1.157, 7.662, 9.207], [7.53, 5.58, 7.854], [8.826, 3.444, 6.639], [0.48, 1.343, 7.678], [0.002, 1.269, 6.118], [3.533, 9.895, 5.268], [2.199, 5.698, 10.54], [3.462, 3.5, 6.231], [7.404, 2.807, 6.168], [4.726, 8.61, 7.232], [8.807, 0.345, 8.679], [3.287, 2.171, 5.324], [7.47, 8.522, 16.079], [3.953, 1.818, 8.379], [10.437, 2.464, 12.649], [2.821, 0.724, 5.871], [3.304, 1.414, 12.501], [9.991, 2.781, 5.711], [9.833, 5.043, 13.662], [9.069, 2.975, 8.181], [9.351, 6.561, 14.007], [6.768, 6.92, 7.432], [9.789, 1.638, 8.738], [0.836, 6.633, 6.691], [10.019, 5.964, 16.946], [7.237, 9.408, 7.186], [4.436, 9.892, 11.176], [10.375, 1.752, 10.213], [2.811, 9.562, 15.571], [3.229, 7.18, 5.618], [1.272, 0.677, 5.357], [9.292, 7.123, 11.186], [7.38, 3.51, 18.787], [6.087, 8.608, 9.45], [4.734, 4.972, 20.131], [1.538, 1.398, 19.768], [9.726, 5.032, 20.116], [10.84, 4.976, 23.823], [2.783, 4.982, 23.862], [8.351, 3.234, 22.054], [8.324, 1.637, 18.147], [1.635, -0.274, 23.443], [8.67, 5.068, 16.984], [10.877, 3.225, 21.866], [2.784, 8.475, 23.863], [10.18, 7.888, 13.501], [5.584, 4.988, 23.804], [10.806, -0.273, 19.728], [4.215, 8.48, 22.328], [3.125, 1.547, 18.48], [6.013, 6.095, 12.996], [4.273, 8.455, 20.237], [5.586, 1.487, 23.806], [9.392, -0.269, 18.243], [10.877, 6.728, 21.866], [5.626, 6.732, 21.846], [4.622, 2.681, 17.907], [2.037, 3.562, 18.475], [9.468, 4.983, 22.35], [2.666, 7.158, 15.946], [9.467, 1.483, 22.35], [1.635, 6.728, 23.445], [8.353, 6.735, 22.055], [6.876, -0.264, 23.438], [5.585, 8.485, 23.802], [7.067, 0.511, 12.903], [1.636, 3.227, 23.445], [3.097, -0.272, 22.045], [5.625, 3.231, 21.85], [6.823, 8.415, 19.683], [0.904, 5.226, 17.244], [5.262, 4.88, 14.681], [6.877, 3.234, 23.438], [1.586, 9.124, 18.6], [9.685, 8.576, 20.306], [8.025, 4.985, 23.867], [6.992, 2.335, 16.515], [3.099, 3.231, 22.048], [10.84, 8.484, 23.822], [9.215, 9.234, 16.559], [9.546, 1.5, 20.174], [2.787, 1.477, 23.862], [7.473, 1.827, 14.265], [6.877, 6.735, 23.435], [7.245, 6.051, 18.984], [4.472, 7.238, 17.86], [5.381, 6.848, 19.669], [8.932, 6.853, 19.758], [4.266, -0.255, 18.126], [4.216, 1.48, 22.331], [8.028, 1.487, 23.872], [8.349, -0.263, 22.056], [4.482, 6.136, 16.043], [8.025, 8.486, 23.868], [4.215, 4.982, 22.33], [5.634, 10.046, 19.756], [3.096, 6.73, 22.043], [9.467, 8.486, 22.349], [5.517, 7.577, 14.994], [1.978, 7.214, 12.696], [4.337, 1.428, 20.211], [5.624, -0.267, 21.849], [10.845, 1.477, 23.819], [10.875, -0.276, 21.863], [3.118, 8.727, 17.463], [10.808, 3.13, 19.641], [0.305, 8.247, 11.603], [5.924, 4.984, 17.107], [8.477, 0.642, 16.153], [6.667, 9.479, 14.069], [0.584, 10.222, 11.808], [9.724, 7.258, 17.933], [5.079, 3.204, 15.942], [9.882, 2.813, 17.989], [5.824, 1.466, 11.749], [2.073, 4.44, 17.399], [6.82, 1.052, 19.326], [4.087, 5.59, 12.455], [7.641, 1.592, 15.572], [3.154, 4.56, 16.582], [1.894, 1.193, 14.321], [3.162, 1.577, 13.856], [1.558, 8.016, 14.574], [7.777, 6.678, 13.989], [6.567, 8.49, 15.011], [5.572, 3.069, 19.695]]}, "run_times": ["melt and quench of 2 cells with the learned potential PET-MAD, 64 runs (164 atoms): 2,344 to 6,112 s each on 4 vCPUs (AMD EPYC, Intel Xeon).", "r²SCAN relaxation, 128 runs (164 atoms): 100 to 1,274 s each on 16 vCPUs (AMD EPYC, Intel Xeon).", "HSE06 single point, 4 runs (164 atoms): 484 to 896 s each on 16 vCPUs (AMD EPYC, Intel Xeon)."]}